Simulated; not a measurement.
{"formula": "Zn2V3O8", "space_group": "R-3m", "property": "a calculation that gave no result", "of": {"calculation": "magnetocrystalline anisotropy", "settings": {"functional": "r2SCAN", "self-consistent": false}}, "method": {"name": "magnetocrystalline anisotropy, for the crystal as relaxed in r²SCAN+U (U = 1 eV on V)", "program": "dft"}, "notes": ["The remaining notes are on the crystal's structure and ground state.", "r²SCAN+U can choose the wrong magnetic order, or give one to a crystal that really has none.", "A U can give moments to a compound with one d electron that really has none, as it does the metal SrVO₃, and VO₂, whose ions really pair."], "caution": "The crystal's structure or ground state is in some doubt; see the notes after the results.", "structure": {"cell": {"a": 5.85, "c": 14.28}, "sites": [["Zn", "6c", 0, 0, 0.3809], ["V", "9d", 0.5, 0, 0.5], ["O", "6c", 0, 0, 0.2434], ["O", "18h", 0.1561, 0.8439, 0.0989]], "relaxed_in": "r²SCAN+U (U = 1 eV on V)", "starting_structure": "a calculated one from the Alexandria database"}, "ground_state": {"method": "r²SCAN+U", "program": "dft", "energy_above_hull_meV_per_atom": 68, "magnetic_order": "antiferromagnetic"}, "notes_on_the_results": {"notes": ["The anisotropy is not settled, since the spins' response to spin–orbit coupling could not be solved in second variation. Self-consistent runs, which don't need that response, weren't made.", "The remaining notes are on the crystal's structure and ground state.", "Another structure of this formula, one from the Materials Project in space group P31c, lies 40 meV per atom below the crystal."]}, "run_times": {"this_calculation": ["r²SCAN single point with force-theorem magnetic anisotropy, stopped by an error (26 atoms, 32 k-points, spin-polarised): 21 s on 16 vCPUs (AMD EPYC).", "r²SCAN single point, 2 runs (26 atoms, spin-polarised): 35 s (32 k-points) and 50 s (64 k-points) on 4 vCPUs (AMD EPYC).", "pymatgen, Ewald sums of magnetic dipoles: 1 s on 4 vCPUs (AMD EPYC).", "Together these used 11 vCPU-minutes."]}}